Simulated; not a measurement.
{"formula": "CdS", "space_group": "P6_3mc", "property": "a dopant's or impurity's charge states, levels and formation energy", "of": {"defect": "interstitial Cr"}, "series": ["Guests between the atoms in CdS (P6_3mc)", "Cr between the atoms in different crystals"], "results": {"r²SCAN+rVV10": {"method": {"name": "r²SCAN+rVV10 supercell at one k-point, searched from several starting structures in PBEsol, corrected for its size, and set against HSE06's band edges, with the energies of the states that are stable or nearly so from a larger supercell of 96 atoms", "program": "VASP 6.6.1 for the supercells and the alignment of the band edges, and our DFT code for the host's permittivities, gap in HSE06 and competing phases, with our own scripts for the search, the relaxations and the size correction", "known_error": "As it's run here, against 10 measured levels of interstitials (all in Si or Ge), this method was 0.08 eV off on average, or 7% of the gap (18% at worst), where guessing mid-gap is 27% off. Any that it didn't find in the gap (2) count as at its edge. That passed our mark. The tests of the method as it's run here weren't blind: the calculation, and our rules for which values count, were refined after results on those cases had been seen, though nothing was fitted to them. Formation energies were checked only for 8 interstitial 3d metals in Si, and were 0.43 eV (16%) from measured ones on average, and mostly too low.", "formation_energies": "They are VASP's, all shifted by under 0.01 eV, which is our DFT code's difference from it on single points at a charge of +2, each with its own elements. That is because VASP's PAW files here are lighter."}, "values": {"host_band_gap_in_HSE06_eV": 2.23, "stable_charges": [3, 2, 1, 0], "further_charges_may_be_stable": true, "transition_levels": [{"charges": "+3/+2", "above_valence_band_eV": 0.24, "below_conduction_band_eV": 1.99}, {"charges": "+2/+1", "above_valence_band_eV": 1.18, "below_conduction_band_eV": 1.05}, {"charges": "+1/0", "above_valence_band_eV": null, "below_conduction_band_eV": null}], "formation_energy_with_fermi_level_at_valence_band_top_eV": {"+3": -1.16, "+2": -0.92, "+1": 0.26, "0": null}, "formation_energy_with_fermi_level_in_mid_gap_eV": 1.31, "growth_for_these_energies": {"favours_the_defect": "most", "chemical_potentials_from_elements_at_0_K_eV": {"Cr": -0.45}, "in_equilibrium_with": ["elemental Cd", "solid CdCr₂S₄ from the Materials Project"]}, "unpaired_electrons": {"+3": 3, "+2": 4, "+1": 5}}, "bader_charges": {"method": "Bader's partition of r²SCAN+rVV10's density in our DFT code, on VASP's structures and spins, in units of e. They are usually much smaller than formal charges.", "by_the_cell's_charge": {"+3": {"guest": 1.43, "nearest_neighbours": [{"element": "Cd", "count": 3, "mean_charge": 0.95, "in_the_perfect_crystal": 0.94}, {"element": "S", "count": 6, "mean_charge": -0.95, "in_the_perfect_crystal": -0.94}]}, "+2": {"guest": 1.23, "nearest_neighbours": [{"element": "Cd", "count": 3, "mean_charge": 0.93, "in_the_perfect_crystal": 0.94}, {"element": "S", "count": 6, "mean_charge": -0.98, "in_the_perfect_crystal": -0.94}]}, "+1": {"guest": 0.83, "nearest_neighbours": [{"element": "S", "count": 3, "mean_charge": -1.01, "in_the_perfect_crystal": -0.94}]}}}, "second_code": {"method": "Our DFT code repeated the stable states in r²SCAN+rVV10 as single points on VASP's structures and spins, with its own PAW files and its own energies of the elements. It then searched each for a lower electronic state, with the spin free and the atoms held. The structures, the band edges, any change in a larger supercell and any hydrogen-like estimate are taken from the first calculation, so those aren't checked.", "levels_above_valence_band": {"(+3/+2)": {"VASP_eV": 0.24, "dft_eV": 0.29, "difference_as_percent_of_the_gap": 2.0}, "(+2/+1)": {"VASP_eV": 1.18, "dft_eV": 1.2, "difference_as_percent_of_the_gap": 1.1}}, "formation_energy_from_the_elements_in_mid_gap": {"VASP_eV": 0.87, "dft_eV": 0.87, "difference_as_percent": -0.3}, "search_by_charge": {"+3": "It found no state more than 0.05 eV lower.", "+2": "It found no state more than 0.05 eV lower.", "+1": "It found no state more than 0.05 eV lower."}}}, "HSE06": {"method": {"name": "HSE06 supercell at one k-point, with the atoms relaxed from where r²SCAN+rVV10 left them after a search in PBEsol, and also from where the other hybrid did, and corrected for its size, with r²SCAN+rVV10's changes of energy in a larger supercell of 96 atoms", "program": "Our DFT code, after the semilocal runs in VASP 6.6.1, with our own scripts for the search, the relaxations and the size correction", "known_error": "As it's run here, against 9 measured levels of interstitials (all in Si or Ge), this method was 0.13 eV off on average, or 12% of the gap (28% at worst), where guessing mid-gap is 26% off. Any that it didn't find in the gap (2) count as at its edge. That missed our pass mark, since it lacked over a fifth of the levels. It gave no value for 1 more. The tests of the method as it's run here weren't blind: the calculation, and our rules for which values count, were refined after results on those cases had been seen, though nothing was fitted to them."}, "values": {"host_band_gap_eV": 2.23, "stable_charges": [2, 1, 0], "further_charges_may_be_stable": true, "transition_levels": [{"charges": "+2/+1", "above_valence_band_eV": 1.23, "below_conduction_band_eV": 1.0}, {"charges": "+1/0", "above_valence_band_eV": null, "below_conduction_band_eV": null}], "capture_of_a_carrier": {"charge_before": 1, "captures": "hole", "zero_phonon_line_eV": 1.23, "relaxation_energy_eV": 0.83, "classical_barrier_to_nonradiative_capture_eV": 0.05, "emission_peak_if_radiative_eV": null, "emission_width_at_300_K_eV": null}}}, "DD-RSH-CAM": {"method": {"name": "DD-RSH-CAM supercell at one k-point, with the atoms relaxed from where r²SCAN+rVV10 left them after a search in PBEsol, and also from where the other hybrid did, and corrected for its size, with r²SCAN+rVV10's changes of energy in a larger supercell of 96 atoms", "program": "Our DFT code, after the semilocal runs in VASP 6.6.1, with our own scripts for the search, the relaxations and the size correction", "known_error": "As it's run here, against 9 measured levels of interstitials (all in Si or Ge), this method was 0.23 eV off on average, or 20% of the gap (54% at worst), and mostly too high, where guessing mid-gap is 26% off. Any that it didn't find in the gap (2) count as at its edge. That missed our pass mark, since it lacked over a fifth of the levels. It gave no value for 1 more. The tests of the method as it's run here weren't blind: the calculation, and our rules for which values count, were refined after results on those cases had been seen, though nothing was fitted to them."}, "values": {"host_band_gap_eV": 2.81, "stable_charges": [2, 1, 0], "further_charges_may_be_stable": true, "transition_levels": [{"charges": "+2/+1", "above_valence_band_eV": 1.91, "below_conduction_band_eV": 0.9}, {"charges": "+1/0", "above_valence_band_eV": null, "below_conduction_band_eV": null}], "capture_of_a_carrier": {"charge_before": 1, "captures": "hole", "zero_phonon_line_eV": 1.91, "relaxation_energy_eV": 0.84, "mean_phonon_energy_meV": 23, "huang_rhys_factor": 36.0, "classical_barrier_to_nonradiative_capture_eV": 0.34, "emission_peak_if_radiative_eV": 1.06, "emission_width_at_300_K_eV": 0.51}}}}, "formation_energy_from_the_elements_in_mid_gap": {"about": "The guest comes from its element at 0 K, and any atom that it replaces returns to its own, so no compound limits their chemical potentials. The Fermi level is in the middle of HSE06's gap, and each method has its own lowest charge there. The elements have r²SCAN's structures and magnetic orders in each method, but for weak moments and moves worth under 0.05 eV, and any change that r²SCAN found in a larger supercell is added in each. Unless it's noted otherwise, the r²SCAN and rev-vdW-DF2 values are VASP's, shifted by our DFT code's difference from it on single points in r²SCAN. The HSE06 value comes from the same code and supercells as its levels, with no dispersion forces. The rev-vdW-DF2 value comes from single points in VASP on r²SCAN's structures and spins, at each charge within 0.5 eV of the lowest in r²SCAN. HSE06's and rev-vdW-DF2's formation energies haven't been checked against measurements. HSE06's value rests on elemental Cr, and a hybrid is poorly suited to a magnetic metal.", "r²SCAN+rVV10": {"program": "VASP, shifted towards our DFT code", "charge": 2, "energy_eV": 0.87}, "HSE06": {"program": "our DFT code", "charge": 2, "energy_eV": 0.44, "by_charge_with_fermi_level_at_valence_band_top_eV": {"+2": -1.79, "+1": -0.56}}, "rev-vdW-DF2": {"program": "VASP, shifted towards our DFT code", "charge": 2, "energy_eV": 1.52}, "agreement": {"on_the_sign": "they agree", "spread_eV": 1.08, "spread_as_percent_of_the_mean_size": 114}}, "explaining_quantities": {"about": "These are for the first supercell, and the charges that came out stable, except those whose energy is only an estimate. Each functional relaxes from the last one's structure, and stops once it's predicted to gain under 8 meV more (16 in r²SCAN, after its first step), so distances may be a few hundredths of an Å off its own minimum, or still the last one's. One k-point can split bonds that should be equal, by as much as 6% for a soft centre in a narrow gap, and so a splitting of that size doesn't show a real distortion. A guest's move off its site may be false too. Orbitals are Kohn–Sham ones at the supercell's one k-point, which misses the band edges, and count from that functional's own valence-band top with no correction for the cell's charge, so they aren't transition levels. The nearest atoms needn't all be bonded.", "host_band_edges_on_r²SCAN+rVV10's_structure_with_the_mean_potentials_aligned": {"r²SCAN+rVV10": {"valence_band_top_eV": 0.0, "conduction_band_bottom_eV": 1.6}, "HSE06": {"valence_band_top_eV": -0.38, "conduction_band_bottom_eV": 1.85}}, "host_static_permittivity_in_r²SCAN_principal_values": [8.5, 8.5, 9.1], "r²SCAN+rVV10": {"moments_and_shares": "within VASP's atomic spheres", "by_charge": {"+3": {"nearest_atoms_Å": {"S": [2.51, 2.53, 2.54, 2.62, 2.63, 2.63], "Cd": [3.05, 3.06, 3.06]}, "largest_move_of_a_host_atom_Å": 0.54, "the_cell's_moment_μB": 3, "moment_on_the_guest_μB": 2.89, "highest_filled_orbital": {"eV": -0.28, "percent_on_the_guest": 1}, "lowest_empty_orbital": {"eV": 0.96, "percent_on_the_guest": 67}}, "+2": {"nearest_atoms_Å": {"S": [2.54, 2.61, 2.64, 2.73, 2.8, 2.93], "Cd": [2.98, 2.99, 2.99]}, "largest_move_of_a_host_atom_Å": 0.45, "the_cell's_moment_μB": 4, "moment_on_the_guest_μB": 3.44, "highest_filled_orbital": {"eV": 0.65, "percent_on_the_guest": 72}, "lowest_empty_orbital": {"eV": 1.36, "percent_on_the_guest": 74}}, "+1": {"no_atom_moved_in_this_functional": true, "nearest_atoms_Å": {"S": [2.46, 2.47, 2.48], "Cd": [3.02, 3.02, 3.03, 3.06]}, "largest_move_of_a_host_atom_Å": 0.15, "the_cell's_moment_μB": 5, "moment_on_the_guest_μB": 3.78, "highest_filled_orbital": {"eV": 1.3, "percent_on_the_guest": 81}, "lowest_empty_orbital": {"eV": 2.42, "percent_on_the_guest": 2}}}}, "HSE06": {"moments_and_shares": "Hirshfeld's and Voronoi's, in our DFT code", "by_charge": {"+2": {"nearest_atoms_Å": {"S": [2.55, 2.62, 2.63, 2.74, 2.79, 2.95], "Cd": [2.97, 2.97, 2.99]}, "largest_move_of_a_host_atom_Å": 0.44, "the_cell's_moment_μB": 4, "moment_on_the_guest_μB": 3.73, "highest_filled_orbital": {"eV": 0.08, "percent_on_the_guest": 41}, "lowest_empty_orbital": {"eV": 2.48, "percent_on_the_guest": 63}}, "+1": {"nearest_atoms_Å": {"S": [2.48, 2.49, 2.49], "Cd": [3.02, 3.02, 3.03, 3.08, 3.09]}, "largest_move_of_a_host_atom_Å": 0.15, "the_cell's_moment_μB": 5, "moment_on_the_guest_μB": 4.29, "highest_filled_orbital": {"eV": 1.04, "percent_on_the_guest": 66}, "lowest_empty_orbital": {"eV": 3.06, "percent_on_the_guest": 4}}}}, "DD-RSH-CAM": {"moments_and_shares": "Hirshfeld's and Voronoi's, in our DFT code", "by_charge": {"+2": {"nearest_atoms_Å": {"S": [2.56, 2.63, 2.64, 2.74, 2.79, 2.94], "Cd": [2.98, 2.99, 3.0]}, "largest_move_of_a_host_atom_Å": 0.45, "the_cell's_moment_μB": 4, "moment_on_the_guest_μB": 3.77, "highest_filled_orbital": {"eV": -0.26, "percent_on_the_guest": 4}, "lowest_empty_orbital": {"eV": 3.61, "percent_on_the_guest": 3}}, "+1": {"nearest_atoms_Å": {"S": [2.57, 2.57, 2.57], "Cd": [3.02, 3.03, 3.03, 3.15, 3.15, 3.15]}, "largest_move_of_a_host_atom_Å": 0.22, "the_cell's_moment_μB": 5, "moment_on_the_guest_μB": 4.44, "highest_filled_orbital": {"eV": 0.75, "percent_on_the_guest": 62}, "lowest_empty_orbital": {"eV": 3.67, "percent_on_the_guest": 3}}}}}, "structure": {"host": {"relaxed_in": "r²SCAN+rVV10", "relaxed_by": "our DFT code", "cell": {"a": 4.144, "c": 6.736}, "sites": [["Cd", "2b", "1/3", "2/3", 0], ["S", "2b", "1/3", "2/3", 0.3768]], "starting_structure": "a measured one from the Crystallography Open Database"}, "defect_in_r²SCAN+rVV10": {"supercell_vectors_Å": [[8.287, 0.0, -6.736], [-4.144, 7.177, -6.736], [4.144, 7.177, 6.736]], "the_16_nearest_atoms_from_the_guest_by_charge_Å": {"+3": [["S", -1.8, -1.07, 1.4], ["S", 1.84, -1.03, 1.41], ["S", -0.02, 2.12, 1.4], ["S", 1.82, 1.09, -1.53], ["S", 0.02, -2.13, -1.54], ["S", -1.87, 1.04, -1.54], ["Cd", 2.49, -1.39, -1.07], ["Cd", -0.06, 2.86, -1.08], ["Cd", -2.46, -1.47, -1.08], ["Cd", -2.19, 1.24, 2.52], ["Cd", 0.03, -2.52, 2.53], ["Cd", 2.18, 1.29, 2.52], ["Cd", 4.03, 2.37, -0.81], ["Cd", 0.03, -4.67, -0.81], ["Cd", -4.08, 2.3, -0.8], ["Cd", -2.03, 1.11, -4.17]], "+2": [["S", 1.85, -1.06, 1.37], ["S", -1.82, 1.01, -1.57], ["S", -1.9, -1.15, 1.44], ["S", 0.01, 2.31, 1.47], ["S", 1.95, 1.11, -1.68], ["S", 0.03, -2.38, -1.71], ["Cd", 0.06, 2.78, -1.09], ["Cd", 2.36, -1.4, -1.18], ["Cd", -2.32, -1.53, -1.11], ["Cd", -2.11, 1.23, 2.46], ["Cd", 2.16, 1.28, 2.47], ["Cd", 0.02, -2.53, 2.47], ["Cd", -4.02, 2.26, -0.87], ["Cd", -1.98, 1.09, -4.19], ["Cd", 4.1, 2.32, -0.93], ["Cd", 2.04, 1.21, -4.26]], "+1": [["S", 0.0, 2.34, 0.75], ["S", -2.03, -1.19, 0.75], ["S", 2.04, -1.18, 0.76], ["Cd", -2.17, 1.24, 1.69], ["Cd", 2.17, 1.25, 1.68], ["Cd", 0.01, -2.52, 1.68], ["Cd", -0.02, 2.44, -1.85], ["Cd", 2.12, -1.25, -1.84], ["Cd", -2.14, -1.26, -1.85], ["S", 2.05, 1.18, -2.58], ["S", -2.08, 1.16, -2.59], ["S", 0.0, -2.41, -2.58], ["S", 2.06, 1.18, 4.17], ["S", -2.11, 1.18, 4.18], ["S", -0.01, -2.43, 4.18], ["S", -4.18, 2.41, 0.77]]}}}, "notes": {"on all the methods": ["Charges from +4 to 0 were calculated, in a supercell of 48 atoms whose images lie 10.7 Å apart. There, at one mean-value k-point, away from Γ, VASP relaxed 70 defect structures with PBEsol, and then, with r²SCAN+rVV10, the best at each charge that the defect held. A relaxation stops, often at its first step in the second functional, once it is predicted to gain under 4 meV more in the first or 8 meV in the second (16 after its first step), and that gain is counted. One that runs out of steps may have up to 50 meV left. The size correction (after Kumagai and Oba) uses a static permittivity of 8.5 to 9.1 by axis. Of the structures in PBEsol, 28 began from random places, at charges of +3, +2 and +1. Where PBEsol left other forms near the best there, the lowest few were relaxed in r²SCAN+rVV10 too. Last, ten in PBEsol began from the best structure of a nearby charge. That stage found no clearly lower state that is counted. Since the first supercell's size can decide between close structures, three more of them, at charges of +3 and +2, were relaxed in r²SCAN+rVV10 in a larger one too. No clearly lower state came of that.", "Only its likeliest places and some random ones were calculated, so a lower one may have been missed.", "A guest that takes a host atom's site, and leaves that atom between the others, can count as this defect too, but the search often misses such forms. The values aren't compared with those of the two as separate defects, which may cost less.", "Only the nearest neighbours are listed, so longer bonds may be left out.", "Every value leaves out spin–orbit coupling, which in r²SCAN+rVV10 hardly changes the host's gap.", "The host was relaxed with its symmetry kept. On a coarser k-mesh that both codes took, VASP's gap with the supercell's PAW files differs from our DFT code's in HSE06 by −0.007 eV (−0.3%), and in DD-RSH-CAM by +0.011 eV (+0.4%).", "DD-RSH-CAM's share of exact exchange comes from the electronic permittivity in r²SCAN, and wasn't made self-consistent. Fitted to the screening in the random-phase approximation on r²SCAN's bands, its inverse range is 1.25 Å⁻¹.", "The search can still miss a lower structure. In 91 settled defects of a random sample, twelve further random starting structures at each charge that they held lowered the least energy at some Fermi level by over 0.1 eV in 11, in r²SCAN's first supercell. The median of those falls was 0.4 eV (17% of the gap), and the largest 1.9 eV. Counting unstable charges too, 27 of 424 states fell by over 0.1 eV. This record's values include no such further random structures.", "To scale any error here, 0.1 eV is 4.5% of this crystal's gap in HSE06. The tests and other runs of ours that the methods' notes cite mostly used earlier builds of the programs."], "on r²SCAN+rVV10": ["Aligned by the mean electrostatic potential, HSE06's valence-band top lies 0.38 eV below r²SCAN+rVV10's, and its conduction-band bottom 0.26 eV above r²SCAN+rVV10's, whose gap is 1.60 eV with the supercell's settings. Unless it is said below, a deep level stays put while those edges move, so its depth changes by that edge's shift.", "With r²SCAN+rVV10, VASP also relaxed the states that are stable or nearly so in a larger supercell, of 96 atoms whose images lie 13.5 Å apart, and corrected them likewise. That changed their energies by +0.22 eV at +3, +0.11 eV at +2 and −0.02 eV at +1. The results include those changes, while the structures and the relaxation that follows a capture are the first cell's. Any other charge takes the change of the nearest one that was repeated. Counting from the valence-band top, the first cell alone gave (+3/+2) at 0.35 eV; (+2/+1) at 1.31 eV; (+1/0) not settled. A still larger cell might move (+3/+2), (+2/+1) and the formation energy by up to as much again, either way.", "The level (+1/0) isn't given: a further electron may well be held like the one before it, but this method can't show how deeply. It isn't known whether the defect can turn negative.", "At a charge of +3, with three unpaired electrons and 93% of the atoms' spin on one Cr, it has 6 S at 2.51 to 2.63 Å and 3 Cd at 3.06 Å. At a charge of +2, with four unpaired electrons and 96% of the atoms' spin on one Cr, it has 6 S at 2.54 to 2.93 Å and 3 Cd at 2.99 Å. At a charge of +1, with five unpaired electrons and 95% of the atoms' spin on one Cr, it has 3 S at 2.47 Å.", "From its element at 0 K, whatever else that would form, it costs 0.45 eV less.", "The atoms then move, by 10.6 amu^½ Å in mass-weighted distance, and give 0.78 eV to phonons, so the emission peaks at 0.40 eV. Of that relaxation, 0.18 eV is the correction for the cell's size, mostly for the ions' polarisation beyond it. The motion and its forces are only those within the cell. By the forces that set off that motion, the phonons' mean energy is 17 meV, and so the Huang–Rhys factor is 45. That makes the band 0.27 eV wide at half its height in the cold, and 0.48 eV at 300 K. The two states' parabolas cross 0.05 eV up, which is the classical barrier to capture without light. Any error in HSE06's gap passes into these energies. Stiff modes rule the phonons' mean energy, so the Huang–Rhys factor is a lower bound. This isn't the light of a transition within Cr's own d or f shells, which wasn't calculated. By these energies so much of what the capture frees goes to phonons that it would hardly give light, so its peak and width are only for information. In our tests of an earlier version of this method in GaN, emission peaks were 0.15 to 0.9 eV too low, or 4 to 26% of its gap.", "Where Cr has a partly filled d or f shell, its levels are less sure, since r²SCAN misplaces such a shell. That near the valence-band top, and at so high a charge, (+3/+2) may not lie in the gap at all, given the error of the correction for the cell's size.", "These further numbers aren't settled. By r²SCAN+rVV10's own states, at +4, +3, +2, +1 and 0, (+1/0) lies 0.55 eV inside the conduction band.", "These numbers aren't settled, and are only for information. With the Fermi level at the valence-band top, the formation energy came out at 2.46 eV or less at a charge of 0. A bound isn't a run's energy, but that of the next charge with a weakly bound carrier added.", "With the Fermi level at the valence-band top, the formation energy is 0.45 eV at a charge of +4. By these runs that charge is never stable, and in a larger cell the defect may not keep it.", "With the Fermi level less than 0.46 eV above the valence-band top its energy is below zero, so it would form until it had pushed the Fermi level back.", "The size correction reaches 2.1 eV in the first supercell, so the energy at a charge of +3 is less sure. The level (+3/+2) lies inside r²SCAN's own valence band, and would leave the gap if it moved with that edge to HSE06's.", "The chemical potentials rest on energies at 0 K in r²SCAN+rVV10, by our DFT code, of the elements, the host and any competing phases, each relaxed within its symmetry and searched for lower magnetic states in small cells. Those phases were picked from lists of known and predicted crystals by earlier calculations and learned potentials' estimates, so one may have been missed. Unmeasured cells that seem to be only the host with a little of the guest weren't counted."], "on HSE06": ["Our DFT code then relaxed the perfect cell and six of the defect's structures in HSE06, on the same lattice but without dispersion forces. The perfect cell's atoms hardly moved. The valence-band top and the gap of 2.23 eV are HSE06's by our DFT code for the crystal's own cell, whose atoms were relaxed likewise, but on a k-mesh and with its symmetry kept. That hardly changed the gap.", "At each structure's end our DFT code searched for a lower electronic state, with the net spin free. The atoms were held in that search, so it can miss a state that is lower only once they have moved. For the states that count it found none more than 0.03 eV lower.", "At a charge of +1 the defect was also relaxed from the structure and spin that it has in DD-RSH-CAM, which gave no clearly lower state that it holds tightly.", "With r²SCAN+rVV10, VASP also relaxed the states that are stable or nearly so in a larger supercell, of 96 atoms whose images lie 13.5 Å apart, and corrected them likewise. That changed their energies by +0.22 eV at +3, +0.11 eV at +2 and −0.02 eV at +1. HSE06 wasn't run in that cell, and its energies at those charges are given the same changes. A still larger cell might move a level by up to as much again, either way. Any other charge takes the change of the nearest one that was repeated.", "As the Fermi level rises through the gap, the defect's charge goes from +2 to +1, then 0. (+2/+1) lies 1.23 eV above the valence-band top and 1.00 eV below the conduction-band bottom. (+1/0) isn't settled: at a charge of 0, a further electron may well be held like the one before it, but this method can't show by how much. It isn't known whether the defect can turn negative.", "At a charge of +2, with four unpaired electrons and 93% of the atoms' spin on one Cr, it has 6 S at 2.55 to 2.95 Å and 3 Cd at 2.98 Å. At a charge of +1, with five unpaired electrons and 86% of the atoms' spin on one Cr, it has 3 S at 2.49 Å and 2 Cd at 3.02 Å.", "The defect's own relaxation in HSE06 gained 0.04 eV at +4, 0.01 eV at +3, 0.01 eV at +2, 0.01 eV at +1 and 0.02 eV at 0.", "At a charge of +1 the defect can capture a hole from the valence-band top, which frees 1.23 eV. The atoms then move, by 10.1 amu^½ Å in mass-weighted distance, and give 0.83 eV to phonons, so the emission peaks at 0.40 eV. Of that relaxation, 0.19 eV is the correction for the cell's size, mostly for the ions' polarisation beyond it. The motion and its forces are only those within the cell. By the forces that set off that motion, the phonons' mean energy is 22 meV, and so the Huang–Rhys factor is 38. That makes the band 0.32 eV wide at half its height in the cold, and 0.50 eV at 300 K. The two states' parabolas cross 0.05 eV up, which is the classical barrier to capture without light. Any error in HSE06's gap passes into these energies. Stiff modes rule the phonons' mean energy, so the Huang–Rhys factor is a lower bound. This isn't the light of a transition within Cr's own d or f shells, which wasn't calculated. By these energies so much of what the capture frees goes to phonons that it would hardly give light, so its peak and width are only for information. This hybrid's light, as it's calculated here, wasn't checked against measurement.", "Where Cr has a partly filled d or f shell, its levels are less sure, since its starting structures and spins come from semilocal functionals, and a hybrid too can misplace such a shell.", "These further numbers aren't settled. By HSE06's own states, at +4, +3, +2, +1 and 0, (+1/0) lies 0.81 eV inside the conduction band."], "on DD-RSH-CAM": ["Our DFT code then relaxed the perfect cell and six of the defect's structures in DD-RSH-CAM, on the same lattice but without dispersion forces. The perfect cell's atoms hardly moved. The valence-band top and the gap of 2.81 eV are DD-RSH-CAM's by our DFT code for the crystal's own cell, whose atoms were relaxed likewise, but on a k-mesh and with its symmetry kept. That hardly changed the gap. DD-RSH-CAM's share of exact exchange falls from 100% at short range to 18% at long range, which is the inverse of the crystal's electronic permittivity, and is half way between at 0.4 Å.", "At each structure's end our DFT code searched for a lower electronic state, with the net spin free. The atoms were held in that search, so it can miss a state that is lower only once they have moved. For the states that count it found none more than 0.03 eV lower.", "At a charge of +1 the defect was also relaxed from the structure and spin that it has in HSE06, which gave no clearly lower state that it holds tightly.", "With r²SCAN+rVV10, VASP also relaxed the states that are stable or nearly so in a larger supercell, of 96 atoms whose images lie 13.5 Å apart, and corrected them likewise. That changed their energies by +0.22 eV at +3, +0.11 eV at +2 and −0.02 eV at +1. DD-RSH-CAM wasn't run in that cell, and its energies at those charges are given the same changes. A still larger cell might move a level by up to as much again, either way. Any other charge takes the change of the nearest one that was repeated.", "As the Fermi level rises through the gap, the defect's charge goes from +2 to +1, then 0. (+2/+1) lies 1.91 eV above the valence-band top and 0.90 eV below the conduction-band bottom. (+1/0) isn't settled: at a charge of 0, a further electron may well be held like the one before it, but this method can't show by how much. It isn't known whether the defect can turn negative.", "That puts (+3/+2) 1.99 eV and (+2/+1) 1.05 eV below HSE06's conduction-band bottom.", "At a charge of +2, with four unpaired electrons and 94% of the atoms' spin on one Cr, it has 6 S at 2.56 to 2.94 Å and 3 Cd at 2.99 Å. At a charge of +1, with five unpaired electrons and 89% of the atoms' spin on one Cr, it has 3 S at 2.57 Å and 3 Cd at 3.03 Å.", "In DD-RSH-CAM some of the charge is in a band at a charge of +4, so that state is left out.", "The defect's own relaxation in DD-RSH-CAM gained 0.01 eV at +3, 0.01 eV at +2, 0.07 eV at +1 and 0.14 eV at 0.", "At a charge of +1 the defect can capture a hole from the valence-band top, which frees 1.91 eV. The atoms then move, by 7.5 amu^½ Å in mass-weighted distance, and give 0.84 eV to phonons, so the emission peaks at 1.06 eV. Of that relaxation, 0.19 eV is the correction for the cell's size, mostly for the ions' polarisation beyond it. The motion and its forces are only those within the cell. By the forces that set off that motion, the phonons' mean energy is 23 meV, and so the Huang–Rhys factor is 36. That makes the band 0.33 eV wide at half its height in the cold, and 0.51 eV at 300 K. The two states' parabolas cross 0.34 eV up, which is the classical barrier to capture without light. Any error in DD-RSH-CAM's gap passes into these energies. Stiff modes rule the phonons' mean energy, so the Huang–Rhys factor is a lower bound. This isn't the light of a transition within Cr's own d or f shells, which wasn't calculated. This hybrid's light, as it's calculated here, wasn't checked against measurement.", "Where Cr has a partly filled d or f shell, its levels are less sure, since its starting structures and spins come from semilocal functionals, and a hybrid too can misplace such a shell.", "These further numbers aren't settled. By DD-RSH-CAM's own states, at +4, +3, +2, +1 and 0, (+1/0) lies 0.76 eV inside the conduction band."]}, "run_times": ["HSE06 single point, with a search for lower states, in our DFT code (48 atoms): 13 s on one H100.", "HSE06 relaxation, with a search for lower states, in our DFT code (48 atoms): 13 s on one H200.", "HSE06 band edges of the host in our DFT code (4 atoms): 8 s on 16 vCPUs (AMD EPYC).", "HSE06 relaxation of the host's own cell in our DFT code (4 atoms): 7 s on 8 vCPUs (AMD EPYC).", "HSE06 relaxation, with a search for lower states, in our DFT code, 7 runs (49 atoms): 353 to 2,613 s each on 8 vCPUs (AMD EPYC, Intel Xeon).", "DD-RSH-CAM single point, with a search for lower states, in our DFT code (48 atoms): 29 s on one H100.", "DD-RSH-CAM relaxation, with a search for lower states, in our DFT code (48 atoms): 11 s on one H200.", "DD-RSH-CAM band edges of the host in our DFT code (4 atoms): 9 s on 16 vCPUs (AMD EPYC).", "DD-RSH-CAM relaxation of the host's own cell in our DFT code (4 atoms): 24 s on 8 vCPUs (Intel Xeon).", "DD-RSH-CAM relaxation, with a search for lower states, in our DFT code, 8 runs (48 to 49 atoms): 863 to 5,348 s each on 8 vCPUs (Intel Xeon).", "HSE06 single point, with a search for lower states, in our DFT code (49 atoms): 760 s on 8 vCPUs (Intel Xeon).", "DD-RSH-CAM single point, with a search for lower states, in our DFT code (49 atoms): 3,714 s on 8 vCPUs (Intel Xeon).", "HSE06 single point of a reference in our DFT code (2 atoms): 29 s on 8 vCPUs (AMD EPYC).", "r²SCAN+rVV10 single point, with a search for lower states, in our DFT code, 4 runs (48 to 49 atoms): 118 to 300 s each on 8 vCPUs (Intel Xeon).", "r²SCAN+rVV10 single point of a reference in our DFT code (2 atoms): 6 s on 8 vCPUs (AMD EPYC)."]}